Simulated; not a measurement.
{"material": "amorphous TiO₂", "defect": "interstitial Fe", "method": "These results are calculated by density functional theory, in the hybrid HSE06 unless a key names another functional. The film is modelled by 6 periodic cells, with no surface, which were chosen from 8 for a low energy and a wide gap. First the learned potential PET-MAD-S 1.6 quenched them from the melt at about 50 K/ps, with springs to keep hot anions from pairing. r²SCAN then aged each by keeping whichever of over 100 local disturbances lowered it, and r²SCAN+rVV10 relaxed it to zero stress. Plain r²SCAN then relaxed its atoms once more. Each site is a random hollow of a cell. The film only relaxes about the defect, and isn't melted or annealed with it, so an impurity that was there during growth may be bonded otherwise. The search can move the defect by a bond or more, and to another place at each charge. Our plane-wave PAW DFT code relaxed each charge at fixed volume and spin, first in r²SCAN (500 eV) from distorted starts and from the neighbouring charges' structures, and then in HSE06 (450 eV) from the best of those, at Γ. Spin–orbit coupling and zero-point motion are left out. Charged cells have Kumagai and Oba's correction, and vertical levels that of Gake et al., both in our own code, with the film's dielectric constants from perturbation theory in r²SCAN, at Γ in one to three of its cells. A carrier that is trapped away from the defect gets a point charge of its own, even in a neutral cell. Where such a neutral has one pair and no spin, the defect's point charge is shifted by the dipole of the ions' moves. With a distant carrier the correction is rough, and can be off by more than the error stated below.", "known_error": "In our tests, mostly on vacancies, H and main-group guests in oxides and nitrides, a site's thermodynamic level in HSE06 moved by 0.05 eV in VASP at the same structures (root mean square), by 0.2 in a cell four times as large, and by 0.2 with 60% more starts, which moved a mean of six sites by 0.1. Most hardly moved, and a few by 1 eV or more. Those starts moved HSE06's vertical levels by 0.4 eV, and formation energies in both HSE06 and r²SCAN by 0.2, apart from two sites in Si₃N₄. Where we compared them, HSE06's gaps of such cells lay from about 1.5 eV under measured ones (SiO₂ and AlN) to about 1 over (Nb₂O₅), so whether a level near an edge is in a real film's gap isn't settled.", "check_against_measurements": "In HSE06, eleven vertical levels in amorphous oxides were 0.9 eV from measured absorption, photoemission and detrapping energies (root mean square), which misses our bar of 0.6, though an absorption also has the attraction that these leave out. The error in a change was 1.2 eV, against 2.1 for predicting none. HSE06's thermodynamic levels in two silicate glasses failed against redox potentials in melts: under 80% of pairs were in order, and changes were worse than predicting none. A melt compensates each charge and these cells don't, and the errors follow the defect's charge, by about 1 eV for each unit.", "definitions": "A level is the Fermi level at which two relaxed charges are equal in energy, whatever barrier lies between them. A vertical level keeps the atoms of its first charge, and has no attraction between electron and hole. Each method's edges are its own highest filled and lowest empty levels of the same cell with nothing added. They can be tail states, and they and the film's own traps can lie on the miscoordinated atoms that a fast quench leaves. U is the level at which a charge gains an electron less that at which it loses one. It is given only at sites where every carrier is on or beside the defect, and the spin on the Fe changes in both steps with no bond between anions made or broken, so its mean needn't be the difference of the mean levels. A carrier counts as spread if under about half of it lies in a sphere of 15 atoms' volume. So small a cell can't hold a shallow, hydrogen-like state. A state with no unpaired electron is spin-restricted. Each method has its own state of each charge, which is the lowest that it found before any correction, except that one with a spread carrier has to be 0.7 eV lower to count, and one with a carrier trapped elsewhere 0.5 eV. Charges that weren't tried can be lower, as the film itself can trap further carriers. A bond is any contact within 0.45 Å of the covalent radii's sum that no third atom bridges at over 80°. But two cations, or two anions, that have two N or O neighbours in common count as bonded only if they share a filled orbital near the gap. Formation energies have the Fermi level at the method's own valence edge, and exchange atoms with bcc Fe. They leave out what the glass itself gained, where undoing the defect shows a gain. If the Fe held all the change, its formal valence would be the charge.", "charges_tried": ["+4", "+3", "+2", "+1", "0"], "sites": 6, "levels": [{"charges": "+4/+3", "above_valence_edge_in_hse06_ev": {"mean": 0.95, "standard_deviation": 0.25, "sites": 6}, "below_conduction_edge_in_hse06_ev": {"mean": 3.29, "standard_deviation": 0.24, "sites": 6}, "above_valence_edge_by_site_in_hse06_ev": [1.14, 1.0, 0.71, 1.24, 1.05, 0.59], "above_valence_edge_where_all_carriers_are_on_or_beside_the_defect_in_hse06_ev": {"mean": 0.94, "standard_deviation": 0.28, "sites": 5}, "above_valence_edge_in_r2scan_ev": {"mean": 0.71, "standard_deviation": 0.32, "sites": 6}, "notes_on_hse06": ["At 1 of the 6 sites a carrier lies mainly on the film's atoms beyond the defect's first neighbours at charge +4, in a trap that the film has anyway or that the defect made."]}, {"charges": "+3/+2", "above_valence_edge_in_hse06_ev": {"mean": 2.39, "standard_deviation": 0.25, "sites": 6}, "below_conduction_edge_in_hse06_ev": {"mean": 1.85, "standard_deviation": 0.25, "sites": 6}, "above_valence_edge_by_site_in_hse06_ev": [2.81, 2.48, 2.03, 2.37, 2.28, 2.37], "above_valence_edge_in_r2scan_ev": {"mean": 1.83, "standard_deviation": 0.24, "sites": 6}}, {"charges": "+2/+1", "above_valence_edge_in_hse06_ev": {"mean": 3.46, "standard_deviation": 0.1, "sites": 6}, "below_conduction_edge_in_hse06_ev": {"mean": 0.78, "standard_deviation": 0.08, "sites": 6}, "above_valence_edge_by_site_in_hse06_ev": [3.43, 3.58, 3.53, 3.33, 3.5, 3.38], "above_valence_edge_where_all_carriers_are_on_or_beside_the_defect_in_hse06_ev": {"mean": 3.53, "sites": 1}, "above_valence_edge_in_r2scan_ev": {"mean": 2.77, "standard_deviation": 0.11, "sites": 6}, "notes_on_hse06": ["At 5 of the 6 sites a carrier lies mainly on the film's atoms beyond the defect's first neighbours at charge +1, in a trap that the film has anyway or that the defect made.", "At 1 of the 6 sites the spin changes on the atoms beside the Fe, and hardly on the Fe itself."]}, {"charges": "+1/0", "above_valence_edge_in_hse06_ev": {"mean": 3.63, "standard_deviation": 0.09, "sites": 6}, "below_conduction_edge_in_hse06_ev": {"mean": 0.61, "standard_deviation": 0.1, "sites": 6}, "above_valence_edge_by_site_in_hse06_ev": [3.5, 3.71, 3.7, 3.55, 3.69, 3.65], "above_valence_edge_in_r2scan_ev": {"mean": 2.95, "standard_deviation": 0.15, "sites": 6}, "notes_on_hse06": ["At 5 of the 6 sites a carrier lies mainly on the film's atoms beyond the defect's first neighbours at charge +1 and 0, in a trap that the film has anyway or that the defect made.", "At 1 of the 6 sites a carrier lies mainly on the film's atoms beyond the defect's first neighbours at charge 0, in a trap that the film has anyway or that the defect made."]}], "vertical_levels": [{"from_charge": "+4", "to_charge": "+3", "above_valence_edge_in_hse06_ev": {"mean": 2.31, "standard_deviation": 0.24, "sites": 5}, "below_conduction_edge_in_hse06_ev": {"mean": 1.94, "standard_deviation": 0.23, "sites": 5}, "above_valence_edge_by_site_in_hse06_ev": [2.26, 2.51, 2.18, 2.6, null, 2.0], "notes_on_hse06": ["At 1 of the 6 sites there is no value, as a carrier lay away from the defect, the orbital nearest the gap wasn't the defect's, the changed state wasn't found on it, or a calculation failed. Any mean leaves such sites out."]}, {"from_charge": "+3", "to_charge": "+4", "above_valence_edge_in_hse06_ev": {"mean": -0.14, "standard_deviation": 0.12, "sites": 2}, "below_conduction_edge_in_hse06_ev": {"mean": 4.41, "standard_deviation": 0.12, "sites": 2}, "above_valence_edge_by_site_in_hse06_ev": [-0.06, -0.23, null, null, null, null], "notes_on_hse06": ["At 2 of the 6 sites it lies within the valence band.", "At 4 of the 6 sites there is no value, as a carrier lay away from the defect, the orbital nearest the gap wasn't the defect's, the changed state wasn't found on it, or a calculation failed. Any mean leaves such sites out."]}, {"from_charge": "+3", "to_charge": "+2", "above_valence_edge_in_hse06_ev": {"mean": 3.36, "standard_deviation": 0.22, "sites": 6}, "below_conduction_edge_in_hse06_ev": {"mean": 0.88, "standard_deviation": 0.21, "sites": 6}, "above_valence_edge_by_site_in_hse06_ev": [3.71, 3.48, 3.09, 3.41, 3.17, 3.33]}, {"from_charge": "+2", "to_charge": "+3", "above_valence_edge_in_hse06_ev": {"mean": 1.26, "standard_deviation": 0.22, "sites": 6}, "below_conduction_edge_in_hse06_ev": {"mean": 2.98, "standard_deviation": 0.23, "sites": 6}, "above_valence_edge_by_site_in_hse06_ev": [1.5, 1.41, 0.86, 1.18, 1.3, 1.28]}, {"from_charge": "+1", "to_charge": "+2", "above_valence_edge_in_hse06_ev": {"mean": 2.27, "sites": 1}, "below_conduction_edge_in_hse06_ev": {"mean": 2.0, "sites": 1}, "above_valence_edge_by_site_in_hse06_ev": [null, null, 2.27, null, null, null], "notes_on_hse06": ["At 5 of the 6 sites there is no value, as a carrier lay away from the defect, the orbital nearest the gap wasn't the defect's, the changed state wasn't found on it, or a calculation failed. Any mean leaves such sites out."]}], "u_by_charge_in_hse06_ev": {"+3": {"mean": 1.47, "standard_deviation": 0.26, "sites": 5}}, "states_in_hse06": [{"charge": "+4", "sites_by_where_its_carriers_lie": {"on or beside the defect": 5, "some trapped elsewhere in the film": 1}, "sites_where_it_is_the_lowest_of_the_charges_tried_somewhere_in_the_gap": 6, "sites_by_unpaired_electrons": {"4": 5, "6": 1}, "sites_by_element_with_most_spin": {"Fe": 6}, "the_guests_spin_and_bonds_are_of": "the 5 of these sites with no carrier elsewhere", "spin_on_the_added_Fe_where_the_state_has_unpaired_electrons": {"mean": 3.45, "standard_deviation": 0.03, "sites": 5}, "bonds_of_the_added_Fe": {"O": {"mean_number": 5.0, "mean_length_angstrom": 1.85}}, "formation_energy_in_r2scan_ev": {"mean": -7.1, "standard_deviation": 0.63, "sites": 6}}, {"charge": "+3", "sites_by_where_its_carriers_lie": {"on or beside the defect": 6}, "sites_where_it_is_the_lowest_of_the_charges_tried_somewhere_in_the_gap": 6, "sites_by_unpaired_electrons": {"5": 6}, "sites_by_element_with_most_spin": {"Fe": 6}, "spin_on_the_added_Fe_where_the_state_has_unpaired_electrons": {"mean": 4.22, "standard_deviation": 0.02, "sites": 6}, "bonds_of_the_added_Fe": {"O": {"mean_number": 4.8, "mean_length_angstrom": 1.97}}, "formation_energy_in_r2scan_ev": {"mean": -6.39, "standard_deviation": 0.55, "sites": 6}}, {"charge": "+2", "sites_by_where_its_carriers_lie": {"on or beside the defect": 6}, "sites_where_it_is_the_lowest_of_the_charges_tried_somewhere_in_the_gap": 6, "sites_by_unpaired_electrons": {"4": 6}, "sites_by_element_with_most_spin": {"Fe": 6}, "spin_on_the_added_Fe_where_the_state_has_unpaired_electrons": {"mean": 3.68, "standard_deviation": 0.01, "sites": 6}, "bonds_of_the_added_Fe": {"O": {"mean_number": 4.8, "mean_length_angstrom": 2.09}}, "formation_energy_in_r2scan_ev": {"mean": -4.56, "standard_deviation": 0.37, "sites": 6}}, {"charge": "+1", "sites_by_where_its_carriers_lie": {"some trapped elsewhere in the film": 5, "on or beside the defect": 1}, "sites_where_it_is_the_lowest_of_the_charges_tried_somewhere_in_the_gap": 6, "sites_by_unpaired_electrons": {"3": 3, "5": 3}, "sites_by_element_with_most_spin": {"Fe": 6}, "the_guests_spin_and_bonds_are_of": "the 1 of these sites with no carrier elsewhere", "spin_on_the_added_Fe_where_the_state_has_unpaired_electrons": {"mean": 3.59, "sites": 1}, "bonds_of_the_added_Fe": {"O": {"mean_number": 4.0, "mean_length_angstrom": 2.04}, "Ti": {"mean_number": 1.0, "mean_length_angstrom": 2.65}}, "formation_energy_in_r2scan_ev": {"mean": -1.79, "standard_deviation": 0.28, "sites": 6}}, {"charge": "0", "sites_by_where_its_carriers_lie": {"some trapped elsewhere in the film": 6}, "sites_where_it_is_the_lowest_of_the_charges_tried_somewhere_in_the_gap": 6, "sites_by_unpaired_electrons": {"2": 3, "4": 3}, "sites_by_element_with_most_spin": {"Fe": 6}, "spin_on_the_added_Fe_where_the_state_has_unpaired_electrons": {"mean": 3.65, "standard_deviation": 0.04, "sites": 6}, "bonds_of_the_added_Fe": {"O": {"mean_number": 4.5, "mean_length_angstrom": 2.07}}, "formation_energy_in_r2scan_ev": {"mean": 1.16, "standard_deviation": 0.26, "sites": 6}}], "film": {"cells": 6, "atoms_in_a_cell": {"O": 72, "Ti": 36}, "atoms_of_all_its_cells_by_number_of_bonds_in_r2scan": {"O": {"2": 92, "3": 292, "4": 48}, "Ti": {"4": 3, "5": 57, "6": 137, "7": 19}}, "density_in_r2scan_rvv10_g_per_cm3": 3.85, "static_dielectric_constant_in_r2scan": 33.0, "electronic_dielectric_constant_in_r2scan": 5.6, "gap_in_hse06_ev": 4.24, "gap_in_r2scan_ev": 2.98, "cells_found_to_trap_one_hole_stably_with_nothing_added_in_hse06": "6 of 6", "level_of_that_hole_above_valence_edge_in_hse06_ev": {"mean": 1.12, "standard_deviation": 0.08, "sites": 6}, "cells_found_to_trap_one_electron_stably_with_nothing_added_in_hse06": "6 of 6", "level_of_that_electron_above_valence_edge_in_hse06_ev": {"mean": 3.54, "standard_deviation": 0.08, "sites": 6}}, "run_times": ["a batch of r²SCAN relaxations in our DFT code, 194 runs (108 to 109 atoms): 12 to 834 s each on 16 vCPUs (AMD EPYC, Intel Xeon).", "a batch of HSE06 relaxations in our DFT code, 57 runs (108 to 109 atoms): 38 to 2,083 s each on 16 vCPUs (AMD EPYC).", "a batch of HSE06 single points in our DFT code, 6 runs (109 atoms): 147 to 406 s each on 16 vCPUs (AMD EPYC)."]}